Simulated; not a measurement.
{"formula": "Na2MgCdF6", "space_group": "P2_1/c", "property": "refractive index and optical absorption", "method": {"name": "r²SCAN by independent particles, moved to HSE06's gap, without excitons, local fields, phonons or spin–orbit coupling", "program": "dft", "known_error": "In our tests on 54 crystals with direct gaps over 1.2 eV, it missed the refractive index measured below the gap by 3% on average, while Abbe numbers were about a quarter too high, and absorption near the edge was often only half the measured."}, "notes": ["The onsets rest on HSE06's gap, which is too narrow in such halides, and leave out excitons, which lower a real edge and so take back part of that error. In our tests on five, that gap lay from 1.5 eV under the measured edge of absorption to 0.3 above it.", "The remaining notes are on the crystal's structure and ground state.", "The gap of a halide in r²SCAN is typically 25 to 35% too narrow, by our tests."], "values": {"refractive_index_at_long_wavelengths": 1.42, "electronic_permittivity": 2.01, "refractive_index_at_589_nm": 1.42, "birefringence_at_long_wavelengths": 0.002, "birefringence_at_589_nm": 0.003, "abbe_number": 89, "onset_of_direct_absorption_at_1_per_μm_eV": 7.57, "onset_above_band_gap_eV": 0.49, "onset_of_direct_absorption_at_10_per_μm_eV": 7.96, "direct_absorption_at_589_nm_per_μm": 0, "efficiency_of_an_ideal_solar_cell_0.5_μm_thick_by_direct_absorption_percent": 0.0}, "structure": {"cell": {"a": 5.477, "b": 5.731, "c": 9.62, "beta": 124.52}, "sites": [["Na", "4e", 0.2332, 0.0609, 0.7517], ["Mg", "2a", 0, 0, 0], ["Cd", "2d", 0.5, 0, 0.5], ["F", "4e", 0.1039, 0.2107, 0.4296], ["F", "4e", 0.2334, 0.6813, 0.44], ["F", "4e", 0.3565, 0.0565, 0.2337]], "relaxed_in": "r²SCAN", "starting_structure": "a calculated one from the Alexandria database"}, "ground_state": {"method": "r²SCAN", "program": "dft", "energy_above_hull_meV_per_atom": 20, "magnetic_order": "none"}, "notes_on_the_results": {"notes": ["Every transition is moved up by 1.40 eV, which makes the least direct gap 7.07 eV, as in HSE06. That is also its band gap.", "The transition across r²SCAN's least direct gap, at Γ, is forbidden or nearly so: its Kane energy 2|p|²/m is under 0.01 eV. The first transition at that point whose mean Kane energy is 1 eV or more lies 0.55 eV higher.", "Direct absorption that is under 1 per μm, but can still matter in a thick piece, begins at the least direct gap of 7.07 eV.", "Some polarisation reaches 1 per μm at 7.51 eV, and at 7.63 eV all of them do, a spread of 0.12 eV. The first polarisation lies nearly perpendicular to the ab plane and the last along b, 90° apart.", "Up to 14 eV, the mean ε₂, smoothed by 0.1 eV, has peaks of 1.0 at 9.6 eV, 1.2 at 11.4 eV and 1.2 at 13.4 eV."]}, "run_times": {"this_property": ["HSE06 single point with band energies (20 atoms, 24 k-points, bands at 5 k-points): 18 s on 16 vCPUs (Intel Xeon).", "r²SCAN single point with independent-particle optics (20 atoms, 72 k-points, 36-point k-mesh for the optics, 150 bands, k·p interpolation between the k-points): 77 s on 4 vCPUs (Intel Xeon).", "r²SCAN single point with independent-particle optics (20 atoms, 72 k-points, 1 k-point for the optics, 40 empty bands): 27 s on 4 vCPUs (Intel Xeon).", "Together these used 12 vCPU-minutes."]}}